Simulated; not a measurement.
{"formula": "Cu3ZnV4O14", "space_group": "P1", "property": "band gap and magnetic moments under pressure", "method": {"name": "r²SCAN, from cells of slightly less and more volume with the shape and atoms relaxed, at 0 K", "program": "dft", "known_error": "In our tests of r²SCAN on nine mostly stiff crystals without moments, the gap's dE/d ln V was on average 1.0 eV from the measured one and its dE/dP 7 meV per GPa, though a soft crystal's error per GPa can be many times that, and those tests say nothing of a magnet's slopes."}, "notes": ["The remaining notes are on the crystal's structure and ground state.", "r²SCAN can choose the wrong magnetic order, or give one to a crystal that really has none."], "caution": "The crystal's structure or ground state is in some doubt; see the notes after the results.", "structure": {"cell": {"a": 5.511, "b": 5.603, "c": 10.087, "alpha": 104.18, "beta": 103.38, "gamma": 92.55}, "sites": [["Cu", "1a", 0, 0, 0], ["Cu", "1a", 0.1487, 0.8522, 0.5009], ["Cu", "1a", 0.6214, 0.6076, 0.5279], ["Zn", "1a", 0.795, 0.4962, 0.0358], ["V", "1a", 0.3793, 0.7721, 0.2233], ["V", "1a", 0.3787, 0.6768, 0.7993], ["V", "1a", 0.8429, 0.2285, 0.3019], ["V", "1a", 0.9357, 0.2281, 0.7267], ["O", "1a", 0.0385, 0.0662, 0.3859], ["O", "1a", 0.0843, 0.7648, 0.1161], ["O", "1a", 0.1955, 0.8621, 0.8744], ["O", "1a", 0.2491, 0.3646, 0.767], ["O", "1a", 0.3741, 0.7145, 0.3845], ["O", "1a", 0.3884, 0.7367, 0.6378], ["O", "1a", 0.5353, 0.0687, 0.254], ["O", "1a", 0.5318, 0.5636, 0.1396], ["O", "1a", 0.6643, 0.716, 0.9104], ["O", "1a", 0.7468, 0.4028, 0.6487], ["O", "1a", 0.845, 0.5134, 0.4091], ["O", "1a", 0.8616, 0.2187, 0.8849], ["O", "1a", 0.9288, 0.2513, 0.1506], ["O", "1a", 0.9143, 0.9434, 0.6144]], "relaxed_in": "r²SCAN", "starting_structure": "a calculated one from the Materials Project"}, "values": {"gap_slope_with_pressure_meV_per_GPa": null, "gap_slope_with_log_volume_eV": null, "least_direct_gap_slope_with_log_volume_eV": null, "log_moment_slope_with_log_volume": null, "hydrostatic_bulk_modulus_GPa": null}, "ground_state": {"method": "r²SCAN", "program": "dft", "energy_above_hull_meV_per_atom": 2, "band_gap_eV": 1.31, "magnetic_order": "ferrimagnetic"}, "notes_on_the_results": {"notes": ["Under pressure the structure rearranges, with atoms moving by up to 0.15 Å, so the numbers that follow may be far off, and don't count as results. With 2% less and more volume (steps of 0.02 in ln V), and the shape and atoms relaxed, in the same magnetic order, the pressure changes by +1.14 and −1.23 GPa, which is a bulk modulus of 59.2 GPa. Each 1% of volume changes a by 0.46%, b by 0.33% and c by 0.15%, and the angles too. The r²SCAN gap changes by −23 meV when squeezed and by +29 meV when stretched, so dE/d ln V is 1.32 eV and dE/dP is −22.3 meV per GPa. The least direct gap changes by −51 meV when squeezed and by +59 meV when stretched, so its dE/d ln V is 2.73 eV and its dE/dP is −46.2 meV per GPa. The integral of the spin density's size, which is 0.13 μB per atom, changes by −0.13% when squeezed and by +0.08% when stretched, so d ln m/d ln V is 0.05. The net moment doesn't change.", "The remaining notes are on the crystal's structure and ground state.", "Without a U, the gap in r²SCAN of a compound with moments on an open d shell can be several times too narrow."]}, "run_times": {"this_property": ["r²SCAN relaxation in a fixed cell, 11 runs (22 atoms, 168 k-points, spin-polarised): from 1.8 min (2 steps) to 4.0 min (6 steps) on 16 vCPUs (AMD EPYC), summing to 35 min.", "r²SCAN single point with band energies, 3 runs (22 atoms, 168 k-points, spin-polarised): from 68 s (bands at 68 k-points) to 76 s (bands at 98 k-points) on 16 vCPUs (AMD EPYC), summing to 3.6 min.", "Together these used 10 vCPU-hours."]}}